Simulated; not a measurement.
{"formula": "GaSe2", "space_group": "P-1", "property": "electric field gradients and quadrupole couplings", "method": {"name": "r²SCAN+rVV10", "program": "dft", "known_error": "In our tests on 74 crystals, 83 quadrupole couplings of various elements lay typically 10% from the measured ones, and within 25% four times in five, though small ones can be far off."}, "notes": ["The gradients are for atoms at rest. Vzz is the tensor's principal value of largest size. A coupling is the size of eQVzz/h, for the isotope's tabulated quadrupole moment Q (Stone, IAEA, INDC(NDS)-0833, 2021). A site's number counts its element's sites in the structure's order."], "caution": "Some of these results are doubtful; see the notes after them.", "structure": {"cell": {"a": 3.828, "b": 6.306, "c": 7.015, "alpha": 109.19, "beta": 90.65, "gamma": 91.36}, "sites": [["Ga", "2i", 0.2298, 0.3238, 0.3395], ["Se", "2i", 0.1189, 0.1734, -0.0078], ["Se", "2i", 0.2711, 0.7396, 0.4638]], "relaxed_in": "r²SCAN+rVV10", "starting_structure": "a calculated one from the Alexandria database"}, "values": {"sites": {"Ga": {"Vzz_1e21_V_per_m2": -6.32, "asymmetry": 0.31, "Vzz_axis": "towards a neighbouring Se", "isotope": "69Ga", "quadrupole_coupling_size_MHz": 26.1, "highest_NQR_line_MHz": 13.3}, "Se1": {"Vzz_1e21_V_per_m2": -55.2, "asymmetry": 0.82}, "Se2": {"Vzz_1e21_V_per_m2": 8.64, "asymmetry": 0.95}}}, "ground_state": {"method": "r²SCAN+rVV10", "program": "dft", "energy_above_hull_meV_per_atom": 105, "magnetic_order": "none"}, "notes_on_the_results": {"notes": ["By Löwdin's projections, Ga's p orbital along the axis of Vzz holds 0.60 electrons, and the two across it 0.54 each on average. These counts move charge from anions to cations, so they compare only between sites with like neighbours, and to about 0.03 electron. In our tests an imbalance of under 0.2 electron followed the gradient poorly.", "Where the asymmetry is near 1, Vzz's sign and axis say little.", "The remaining notes are on the crystal's structure and ground state.", "At its size, the gap in r²SCAN+rVV10 is typically 20 to 40% too narrow, by our tests, and can be under half the real one."]}, "run_times": {"this_property": ["r²SCAN+rVV10 single point with electric field gradients (6 atoms, 240 k-points): 10 s on 16 vCPUs (AMD EPYC).", "r²SCAN+rVV10 single point (6 atoms, 240 k-points): 10 s on 16 vCPUs (AMD EPYC).", "Together these used 5.3 vCPU-minutes."]}}